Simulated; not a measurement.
{"formula": "La4AgN", "space_group": "Pmmn", "property": "electric field gradients and quadrupole couplings", "method": {"name": "r²SCAN", "program": "dft", "known_error": "In our tests on 74 crystals, 83 quadrupole couplings of various elements lay typically 10% from the measured ones, and within 25% four times in five, though small ones can be far off."}, "notes": ["The gradients are for atoms at rest. Vzz is the tensor's principal value of largest size. A coupling is the size of eQVzz/h, for the isotope's tabulated quadrupole moment Q (Stone, IAEA, INDC(NDS)-0833, 2021). A site's number counts its element's sites in the structure's order.", "At La1, La2, La3 and Ag, a coarser mesh of k-points may change the gradient by up to a quarter, or by 0.04 × 10²¹ V/m² where it is small."], "caution": "Some of these results are doubtful; see the notes after them.", "values": {"sites": {"La1": {"Vzz_1e21_V_per_m2": -14.8, "asymmetry": 0.23, "isotope": "139La", "quadrupole_coupling_size_MHz": 73.6, "highest_NQR_line_MHz": 15.7}, "La2": {"Vzz_1e21_V_per_m2": -22.7, "asymmetry": 0.03, "isotope": "139La", "quadrupole_coupling_size_MHz": 113, "highest_NQR_line_MHz": 24.2}, "La3": {"Vzz_1e21_V_per_m2": -23.3, "asymmetry": 0.44, "isotope": "139La", "quadrupole_coupling_size_MHz": 116, "highest_NQR_line_MHz": 24.4}, "Ag": {"Vzz_1e21_V_per_m2": 9.13, "asymmetry": 0.91}, "N": {"Vzz_1e21_V_per_m2": 1.91, "asymmetry": 0.31, "Vzz_axis": "along a", "isotope": "14N", "quadrupole_coupling_size_MHz": 0.944, "highest_NQR_line_MHz": 0.782}}}, "structure": {"origin_choice": 2, "cell": {"a": 5.417, "b": 9.578, "c": 7.231}, "sites": [["La", "2a", 0.25, 0.25, 0.116], ["La", "2b", 0.25, 0.75, 0.1998], ["La", "4e", 0.25, 0.5475, 0.7057], ["Ag", "2a", 0.25, 0.25, 0.5339], ["N", "2b", 0.25, 0.75, 0.8805]], "relaxed_in": "r²SCAN", "starting_structure": "a calculated one from the Alexandria database"}, "ground_state": {"method": "r²SCAN", "program": "dft", "energy_above_hull_meV_per_atom": 78, "magnetic_order": "none"}, "notes_on_the_results": {"notes": ["By Löwdin's projections, N's p orbital along the axis of Vzz holds 1.34 electrons, and the two across it 1.35 each on average. These counts move charge from anions to cations, so they compare only between sites with like neighbours, and to about 0.03 electron. In our tests an imbalance of under 0.2 electron followed the gradient poorly.", "Where the asymmetry is near 1, Vzz's sign and axis say little."]}, "run_times": {"this_property": ["r²SCAN single point with electric field gradients, 2 runs (12 atoms): 8 s (240 k-points) and 12 s (504 k-points) on 16 vCPUs (AMD EPYC).", "r²SCAN single point (12 atoms, 240 k-points): 19 s on 16 vCPUs (AMD EPYC).", "Together these used 10 vCPU-minutes."]}}